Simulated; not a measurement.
{"formula": "Ba2CoWO6", "space_group": "Fm-3m", "property": "electronic permittivity and Born charges", "method": {"name": "HSE06 perturbation theory, with the ions held, on the structure from r²SCAN+U (U = 2.3 eV on Co and 3 eV on W), in its magnetic order and averaged over that order's domains", "program": "dft", "known_error": "In our tests of HSE06 on 15 magnetic insulators, beside four in which it gave no value or didn't finish, the electronic permittivity was typically 6% from the measured one, and no crystal's mean error was much over 10%, except in two compounds of Eu, whose values were 20 and 51% too high."}, "notes": ["The indices and the reflectance, at normal incidence, hold well below the gap and above the vibrations, and the polarisability is by Clausius and Mossotti's relation.", "Tensors have x along a and y in the plane of a and b, and a Born tensor is that of the atom at its site's listed position, with a row for each direction of the field.", "The structure's stability wasn't tested in HSE06.", "The values leave out spin–orbit coupling.", "The remaining notes are on the crystal's structure and ground state.", "In our tests on oxides, the gap in r²SCAN with a U missed measured ones by 0.5 eV on average, and was about as often too wide as too narrow.", "r²SCAN+U can choose the wrong magnetic order, or give one to a crystal that really has none."], "structure": {"cell": {"a": 8.125}, "sites": [["Ba", "8c", 0.25, 0.25, 0.25], ["Co", "4a", 0, 0, 0], ["W", "4b", 0.5, 0.5, 0.5], ["O", "24e", 0.2627, 0, 0]], "relaxed_in": "r²SCAN+U (U = 2.3 eV on Co and 3 eV on W)", "starting_structure": "a measured one from the Crystallography Open Database"}, "values": {"electronic_permittivity": 4.49, "refractive_index": 2.12, "principal_refractive_indices": [2.119, 2.119, 2.119], "birefringence": 0.0, "reflectance_below_the_gap": 0.129, "electronic_polarisability_Å3_per_formula_unit": 17.2, "electronic_permittivity_tensor": [[4.49, 0, 0], [0, 4.49, 0], [0, 0, 4.49]], "born_charges_e": [{"site": "Ba", "mean": 2.82}, {"site": "Co", "mean": 2.85}, {"site": "W", "mean": 7.33}, {"site": "O", "mean": -2.64, "tensor": [[-4.24, 0, 0], [0, -1.84, 0], [0, 0, -1.84]]}]}, "ground_state": {"method": "r²SCAN+U", "program": "dft", "energy_above_hull_meV_per_atom": 0, "magnetic_order": "antiferromagnetic"}, "run_times": {"this_property": ["HSE06 single point (20 atoms, 18 k-points, spin-polarised): 1.9 min on 16 vCPUs (AMD EPYC).", "HSE06 DFPT permittivity and Born charges with their ground state (20 atoms, 18 k-points, spin-polarised): 8.9 min on 16 vCPUs (AMD EPYC).", "Together these used 2.9 vCPU-hours."]}}